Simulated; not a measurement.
{"series": "The resistance of grain boundaries in Zr (hcp): twins by 180° about the boundary's normal", "what_changes": "the plane. A member keeps its usual name, which may be another description of the same boundary.", "about": "These values are gathered from the members' own records, and the series may have further members that aren't given here. A pair of members is compared in the methods that have both. The methods disagree on it if two put it in opposite orders, each by more than any stated margin, and it's otherwise too close to tell if one is within that margin. Signs are counted likewise. A percentage is null where the mean size is within the margin. Agreement between methods doesn't show that they're right.", "quantities": [{"quantity": "the specific resistance at 300 K, in fΩ m²", "methods_and_checks": ["Landauer transmission from plane-wave DFT, in r²SCAN, PBEsol and LAK (the meta-GGA of Lebeda, Aschebrock and Kümmel), across one flat, ordered boundary that r²SCAN relaxed from potentials' proposals. The resistance leaves out the perfect crystals' ballistic one. This method missed its lab check. As a share of what measured polycrystals show for each boundary crossed, which is itself uncertain by up to twofold, the median resistance of clean coincidence boundaries was about 90% in Al, 20% in Cu and 20% in Ni. Against less certain measurements it was about 50% in Au and 80% in Mo. Aluminium's coherent twin resisted 9 times as much as in its one measurement, in each of two programs. Earlier studies by this method missed too, as real boundaries in bulk metals resisted more than the calculated ones."], "members": [{"member": "(10-11)[1-210] symmetric tilt boundary", "r²SCAN": 2.57, "PBEsol": 2.37, "LAK": 2.63}, {"member": "(10-13)[1-210] symmetric tilt boundary", "r²SCAN": 2.75, "PBEsol": 2.41, "LAK": 3.21}, {"member": "(10-14)[1-210] symmetric tilt boundary", "note": "Its disturbed atoms lie in separate layers, or spread over more than 9 Å, so it may include a fault beside the named boundary, and its values are those of the whole. The bicrystal in which it was searched was distorted even in its grains' middles, so thicker grains may have another form. An atom moved by 0.3 Å in the last relaxation, so this form differs from the bicrystal's.", "r²SCAN": 2.92, "PBEsol": 2.84, "LAK": 2.97}, {"member": "(11-21)[1-100] symmetric tilt boundary", "r²SCAN": 1.86, "PBEsol": 1.89, "LAK": 1.89}, {"member": "(11-22)[1-100] symmetric tilt boundary", "note": "A lower candidate was set aside, since its grains had distorted to their middles or its relaxation hadn't ended.", "r²SCAN": 3.42, "PBEsol": 3.08, "LAK": 3.63}, {"member": "(11-23)[1-100] symmetric tilt boundary", "note": "A lower candidate was set aside, since its grains had distorted to their middles or its relaxation hadn't ended.", "r²SCAN": 4.23, "PBEsol": 3.78, "LAK": 4.71}, {"member": "(11-24)[1-100] symmetric tilt boundary", "note": "A lower candidate was set aside, since its grains had distorted to their middles or its relaxation hadn't ended. The bicrystal in which it was searched was distorted even in its grains' middles, so thicker grains may have another form. An atom moved by 0.2 Å in the last relaxation, so this form differs from the bicrystal's.", "r²SCAN": 5.27, "PBEsol": 4.69, "LAK": 5.97}, {"member": "(20-21)[1-210] symmetric tilt boundary", "r²SCAN": 1.82, "PBEsol": 1.92, "LAK": 1.7}, {"member": "(20-23)[1-210] symmetric tilt boundary", "r²SCAN": 2.5, "PBEsol": 2.5, "LAK": 2.41}, {"member": "(21-31) twin boundary", "note": "The bicrystal in which it was searched was distorted even in its grains' middles, so thicker grains may have another form.", "r²SCAN": 2.92, "PBEsol": 2.87, "LAK": 3.04}, {"member": "(21-32) twin boundary", "r²SCAN": 3.02, "PBEsol": 2.92, "LAK": 3.08}, {"member": "(21-33) twin boundary", "note": "The bicrystal in which it was searched was distorted even in its grains' middles, so thicker grains may have another form.", "r²SCAN": 2.58, "PBEsol": 2.49, "LAK": 2.71}, {"member": "(21-34) twin boundary", "note": "The bicrystal in which it was searched was distorted even in its grains' middles, so thicker grains may have another form.", "r²SCAN": 2.56, "PBEsol": 2.64, "LAK": 2.51}, {"member": "(22-41)[1-100] symmetric tilt boundary", "note": "The bicrystal in which it was searched was distorted even in its grains' middles, so thicker grains may have another form.", "r²SCAN": 2.49, "PBEsol": 2.52, "LAK": 2.48}, {"member": "(22-43)[1-100] symmetric tilt boundary", "note": "The bicrystal in which it was searched was distorted even in its grains' middles, so thicker grains may have another form.", "r²SCAN": 2.51, "PBEsol": 2.36, "LAK": 2.77}, {"member": "(30-31)[1-210] symmetric tilt boundary", "note": "Few or none of the search's random starts led straight to this form, so a lower one may well exist. The bicrystal in which it was searched was distorted even in its grains' middles, so thicker grains may have another form.", "r²SCAN": 2.14, "PBEsol": 2.02, "LAK": 2.17}, {"member": "(30-32)[1-210] symmetric tilt boundary", "note": "Few or none of the search's random starts led straight to this form, so a lower one may well exist. The bicrystal in which it was searched was distorted even in its grains' middles, so thicker grains may have another form.", "r²SCAN": 2.21, "PBEsol": 2.19, "LAK": 2.21}, {"member": "(30-34)[1-210] symmetric tilt boundary", "r²SCAN": 3.01, "PBEsol": 2.84, "LAK": 3.21}, {"member": "(31-41) twin boundary", "note": "Few or none of the search's random starts led straight to this form, so a lower one may well exist. The bicrystal in which it was searched was distorted even in its grains' middles, so thicker grains may have another form.", "r²SCAN": 3.03, "PBEsol": 2.88, "LAK": 3.17}, {"member": "(31-42) twin boundary", "note": "The bicrystal in which it was searched was distorted even in its grains' middles, so thicker grains may have another form.", "r²SCAN": 3.02, "PBEsol": 2.89, "LAK": 3.26}, {"member": "(31-43) twin boundary", "note": "The bicrystal in which it was searched was distorted even in its grains' middles, so thicker grains may have another form.", "r²SCAN": 3.36, "PBEsol": 3.04, "LAK": 3.68}, {"member": "(31-44) twin boundary", "note": "Few or none of the search's random starts led straight to this form, so a lower one may well exist. The bicrystal in which it was searched was distorted even in its grains' middles, so thicker grains may have another form.", "r²SCAN": 2.82, "PBEsol": 2.79, "LAK": 2.89}, {"member": "(32-51) twin boundary", "r²SCAN": 2.14, "PBEsol": 2.11, "LAK": 2.13}, {"member": "(32-52) twin boundary", "note": "Its disturbed atoms lie in separate layers, or spread over more than 9 Å, so it may include a fault beside the named boundary, and its values are those of the whole. Few or none of the search's random starts led straight to this form, so a lower one may well exist. A lower candidate was set aside, since its grains had distorted to their middles or its relaxation hadn't ended. The bicrystal in which it was searched was distorted even in its grains' middles, so thicker grains may have another form.", "r²SCAN": 2.24, "PBEsol": 2.18, "LAK": 2.34}, {"member": "(32-53) twin boundary", "note": "Few or none of the search's random starts led straight to this form, so a lower one may well exist. A lower candidate was set aside, since its grains had distorted to their middles or its relaxation hadn't ended. The bicrystal in which it was searched was distorted even in its grains' middles, so thicker grains may have another form.", "r²SCAN": 2.59, "PBEsol": 2.56, "LAK": 2.55}, {"member": "Σ13 (31-40)[0001] symmetric tilt boundary", "note": "The bicrystal in which it was searched was distorted even in its grains' middles, so thicker grains may have another form.", "r²SCAN": 2.72, "PBEsol": 2.4, "LAK": 3.13}, {"member": "Σ19 (32-50)[0001] symmetric tilt boundary", "note": "Few or none of the search's random starts led straight to this form, so a lower one may well exist. A lower candidate was set aside, since its grains had distorted to their middles or its relaxation hadn't ended. The bicrystal in which it was searched was distorted even in its grains' middles, so thicker grains may have another form. An atom moved by 0.4 Å in the last relaxation, so this form differs from the bicrystal's.", "r²SCAN": 2.71, "PBEsol": 2.55, "LAK": 2.75}, {"member": "Σ7 (21-30)[0001] symmetric tilt boundary", "note": "Few or none of the search's random starts led straight to this form, so a lower one may well exist. The bicrystal in which it was searched was distorted even in its grains' middles, so thicker grains may have another form.", "r²SCAN": 2.43, "PBEsol": 2.26, "LAK": 2.75}, {"member": "Σ7 (41-50)[0001] symmetric tilt boundary", "note": "Its disturbed atoms lie in separate layers, or spread over more than 9 Å, so it may include a fault beside the named boundary, and its values are those of the whole. Few or none of the search's random starts led straight to this form, so a lower one may well exist. The bicrystal in which it was searched was distorted even in its grains' middles, so thicker grains may have another form. An atom moved by 0.2 Å in the last relaxation, so this form differs from the bicrystal's.", "r²SCAN": 2.65, "PBEsol": 2.48, "LAK": 3.06}], "agreement": {"margin": 0.02, "all methods": {"on_each_member's_sign": {"agree": 29, "disagree": 0}, "on_each_pair's_order": {"agree": 328, "disagree": 58, "too_close_to_tell": 20}}, "PBEsol against r²SCAN": {"on_each_member's_sign": {"agree": 29, "disagree": 0}, "on_each_pair's_order": {"agree": 356, "disagree": 23, "too_close_to_tell": 27}, "mean_difference": -0.139, "mean_absolute_difference_as_percent_of_the_mean_size": 5.6, "mean_absolute_difference_in_changes_between_members_as_percent_of_their_mean_size": 25.6}, "LAK against r²SCAN": {"on_each_member's_sign": {"agree": 29, "disagree": 0}, "on_each_pair's_order": {"agree": 360, "disagree": 23, "too_close_to_tell": 23}, "mean_difference": 0.156, "mean_absolute_difference_as_percent_of_the_mean_size": 6.4, "mean_absolute_difference_in_changes_between_members_as_percent_of_their_mean_size": 32.2}}}]}